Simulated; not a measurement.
{"material": "amorphous SiO₂/largely crystalline HfO₂ with an oxide layer of 75% Al and 25% Ca", "family": "dipole layers between amorphous silica and largely crystalline hafnia", "design": {"dopant": "Ca", "codopant": "Al", "share": 75}, "added_cations_1e14_per_cm2": {"Al": 5.44, "Ca": 1.81}, "method": "Learned potentials made this structure. NEP89 quenched the two films, and PET-MAD relaxed them, and then, with every mass set to 25 u, melted the middle of the stack at 5000 K, held it at 3200 K for 4.5 ps, cooled it to 1400 K in 9 ps and then to 100 K, and relaxed it. r²SCAN at 500 eV (PAW, Γ point, dipole correction) then relaxed it for up to 12 steps, towards 0.12 eV/Å. Atoms tagged 0 stayed where the potentials put them, and those tagged 2 moved as one body. The undoped stacks' and crystalline oxides' values were calculated beforehand in the DFT code, with the same PAW files. A threshold shift is the vacuum step of a blank, which is the same stack with a layer of HfO₂, less this stack's.", "check_against_measurements": "This method missed its check: for six elements, differences between mean shifts were 0.32 V off, where 0.25 was allowed and predicting no change gives 0.44. That supports a large change's direction, and not its size. The other quantities are unchecked. Measured with Al alone, in other stacks: +40 mV for each 10¹⁴/cm² (Suarez-Segovia et al., IEEE Electron Device Letters), and +0.12 V for 0.56 nm of its oxide (Zheng et al., IEEE Transactions on Electron Devices, 2022). No measured shift was compared for Ca.", "limits": "There is no silicon channel, gate metal or fixed charge, and the layer was put at the interface by hand. The potentials have no explicit long-range electrostatics. PET-MAD's energies favour large dipoles more than r²SCAN's do, so it probably exaggerates differences between layers. The slab's free faces can set its gap. The melt's height is fixed by an assumed volume for each oxide, which the added thickness mostly repeats.", "note": "This is one small glass. Its step scatters from glass to glass by 0.6 to 1.2 V, depending on the layer, so only the mean of many is a prediction. A state's shares are as the DFT code divides it among the atoms, and another division would give other shares.", "zero_of_the_shifts": "The blank only adds HfO₂ to HfO₂, which should shift nothing, yet its vacuum step lies 0.26 ± 0.05 V from that of the stack with no layer, for an unknown cause. So the zero of these shifts is unsure by about that much, and those from the blank were mostly more negative than the measured ones. This layer's mean shift is negative from the blank and positive from the stack with no layer, so the calculation doesn't show which way it moves a threshold.", "threshold_shift_of_all_cells_V": {"mean": -0.211, "standard_error": 0.076, "cells": 126, "mean_from_the_stack_with_no_layer": 0.06}, "r2SCAN": {"vacuum_step_hafnia_less_silica_eV": -0.577, "slab_gap_eV": 3.866, "highest_filled_state_shares": {"O": 0.96, "Si": 0.0, "Hf": 0.04, "Ca": 0.0, "Al": 0.0}, "lowest_empty_state_shares": {"O": 0.44, "Si": 0.02, "Hf": 0.51, "Ca": 0.01, "Al": 0.02}, "threshold_shift_V": -0.449, "largest_force_left_eV_per_angstrom": 0.424, "dopants": {"Al": {"effective_coordination_number": 4.2, "oxygen_bond_angstrom": 1.788, "share_of_its_oxygens_on_Si": 0.63, "share_of_its_oxygens_on_Hf": 0.37}, "Ca": {"effective_coordination_number": 6.24, "oxygen_bond_angstrom": 2.448, "share_of_its_oxygens_on_Si": 0.58, "share_of_its_oxygens_on_Hf": 0.5}}, "Si_O_Si_bridges": 40, "oxygens_on_one_Si": 17, "O_O_bonds": 0}, "structure_from_the_learned_potentials": {"cell_angstrom": [10.5, 10.5, 28.0], "elements": "O Si O Si O O O O O O Si O Si O O O O Si O Si O O O Si O O Si O O O O Si Si Si O O Si O Si O O O O O O O Si Si Si O Si O Si Si O Si O O O O Si O Si Si O O O O O O Si O O Hf O O O O O O O Hf O O Hf O O Hf Hf Hf Hf O O O O O Hf O O O O O Hf O Hf Hf Hf O Hf O Hf Hf O O O Hf O Hf Hf O O O O Hf O O O O O O Hf O O Hf O O Hf O O Hf Hf O O O O Ca Al O Ca Al O O Al O Al O O O Al O Al O O", "tags": "1000110001011011010110111001100111110001110011100010011110000100000001001121121222111222111222112121122121211221121121122122122221122211211222111111111111111111111", "positions_angstrom": [[1.145, 3.702, 9.425], [8.499, 0.38, 6.271], [6.005, 5.307, 7.863], [9.253, 5.872, 6.806], [6.824, 1.254, 15.552], [7.071, 3.584, 9.56], [2.183, 1.842, 8.052], [8.112, 10.235, 7.714], [0.698, 2.908, 6.132], [4.827, 6.703, 10.292], [9.8, 2.844, 6.979], [7.486, 6.665, 10.083], [1.013, 2.117, 9.143], [5.594, 0.103, 7.245], [2.314, 5.465, 10.85], [1.118, 6.852, 15.265], [1.512, 9.627, 7.72], [6.196, 7.669, 10.257], [10.091, 1.973, 8.315], [9.055, 6.771, 9.682], [4.394, 4.208, 9.616], [7.318, 10.379, 5.259], [6.81, 0.955, 9.67], [3.981, 5.358, 10.691], [5.939, 0.217, 13.08], [7.854, 5.862, 5.974], [1.434, 7.113, 5.957], [10.198, 7.549, 13.167], [2.579, 8.312, 9.739], [1.994, 0.681, 5.691], [9.397, 4.352, 7.345], [9.995, 8.628, 11.938], [6.131, 0.032, 14.768], [0.829, 4.696, 10.615], [10.063, 5.602, 10.181], [3.609, 9.995, 11.391], [5.011, 2.874, 6.056], [5.503, 6.865, 5.756], [4.252, 7.87, 5.764], [7.01, 9.144, 14.516], [0.986, 9.405, 11.709], [8.82, 9.628, 12.382], [9.069, 6.907, 8.07], [4.816, 9.271, 5.048], [9.676, 8.05, 10.478], [2.762, 7.651, 12.504], [5.207, 3.418, 12.733], [2.5, 8.381, 8.112], [2.096, 2.129, 6.447], [8.59, 2.023, 6.249], [2.621, 8.705, 11.328], [5.71, 4.23, 5.475], [5.738, 3.947, 8.74], [10.464, 7.927, 14.786], [4.134, 2.252, 13.183], [7.208, 2.298, 10.55], [8.587, 2.324, 11.348], [1.685, 7.072, 7.576], [0.053, 6.23, 5.838], [9.991, 10.393, 5.965], [1.025, 9.971, 6.19], [6.292, 8.286, 11.733], [6.66, 10.376, 8.427], [6.28, 5.552, 6.262], [3.852, 8.416, 7.231], [5.303, 1.534, 5.174], [3.381, 3.003, 6.022], [5.571, 2.79, 7.601], [1.128, 8.597, 5.362], [1.158, 1.363, 10.547], [5.718, 0.02, 5.622], [2.946, 6.941, 5.271], [5.021, 7.278, 15.9], [7.943, 0.963, 17.493], [6.405, 9.335, 21.132], [4.513, 7.739, 18.796], [2.018, 7.885, 17.64], [6.402, 4.088, 21.134], [7.661, 5.823, 15.185], [8.155, 3.762, 22.944], [8.155, 9.013, 22.945], [4.652, 5.202, 21.427], [1.17, 10.087, 19.28], [2.839, 5.318, 17.095], [9.902, 3.678, 18.596], [9.903, 9.336, 21.129], [1.161, 1.32, 22.892], [8.153, 10.451, 21.419], [1.051, 6.209, 17.426], [2.107, 3.482, 16.57], [7.476, 3.893, 15.346], [9.906, 1.361, 20.938], [4.655, 1.32, 22.891], [2.901, 4.089, 21.134], [1.358, 1.501, 15.712], [9.586, 0.413, 16.325], [4.655, 10.45, 21.42], [9.627, 1.657, 18.51], [1.152, 3.76, 22.952], [2.225, 3.68, 14.57], [0.695, 9.399, 14.759], [6.404, 6.612, 20.942], [2.903, 7.866, 22.524], [6.334, 9.829, 17.137], [2.903, 2.613, 22.519], [4.757, 6.136, 17.56], [9.904, 2.615, 22.52], [2.867, 10.332, 17.354], [0.773, 0.775, 17.735], [1.149, 9.013, 22.946], [1.154, 5.2, 21.426], [7.158, 7.51, 15.909], [6.06, 1.883, 18.179], [2.906, 1.366, 20.932], [5.988, 4.618, 16.97], [2.924, 9.05, 18.982], [4.649, 3.76, 22.948], [6.355, 8.83, 18.957], [4.701, 0.722, 17.212], [9.907, 4.085, 21.133], [8.147, 1.323, 22.889], [0.208, 4.397, 16.792], [1.16, 6.572, 22.896], [1.152, 10.452, 21.419], [9.232, 7.898, 15.809], [2.908, 6.616, 20.94], [2.902, 9.34, 21.137], [9.903, 6.612, 20.942], [8.156, 6.572, 22.897], [8.146, 3.101, 17.207], [6.464, 3.784, 18.73], [6.402, 1.362, 20.933], [4.655, 9.01, 22.945], [6.405, 7.864, 22.524], [0.734, 5.255, 19.127], [8.226, 4.598, 19.288], [9.904, 7.868, 22.521], [4.893, 4.93, 19.249], [4.677, 10.222, 19.199], [6.402, 2.615, 22.517], [8.156, 5.202, 21.424], [4.654, 6.569, 22.901], [7.892, 10.174, 19.139], [6.906, 7.221, 17.869], [6.011, 3.803, 14.023], [1.926, 5.607, 13.344], [4.19, 0.53, 12.646], [3.756, 2.247, 16.181], [2.974, 8.605, 15.444], [0.088, 0.581, 14.862], [10.476, 1.31, 13.213], [6.263, 8.906, 9.166], [9.638, 2.855, 12.658], [0.429, 4.028, 12.052], [2.86, 2.008, 14.518], [4.393, 4.736, 12.164], [4.573, 10.357, 15.202], [5.956, 2.566, 11.578], [7.139, 9.366, 12.701], [2.499, 0.618, 13.38], [1.214, 0.657, 12.113], [1.466, 2.546, 18.248], [8.892, 3.347, 14.129]]}, "structure_after_r2SCAN": {"cell_angstrom": [10.5, 10.5, 28.0], "elements": "O Si O Si O O O O O O Si O Si O O O O Si O Si O O O Si O O Si O O O O Si Si Si O O Si O Si O O O O O O O Si Si Si O Si O Si Si O Si O O O O Si O Si Si O O O O O O Si O O Hf O O O O O O O Hf O O Hf O O Hf Hf Hf Hf O O O O O Hf O O O O O Hf O Hf Hf Hf O Hf O Hf Hf O O O Hf O Hf Hf O O O O Hf O O O O O O Hf O O Hf O O Hf O O Hf Hf O O O O Ca Al O Ca Al O O Al O Al O O O Al O Al O O", "tags": "1000110001011011010110111001100111110001110011100010011110000100000001001121121222111222111222112121122121211221121121122122122221122211211222111111111111111111111", "positions_angstrom": [[1.136, 3.805, 9.269], [8.499, 0.38, 6.271], [6.005, 5.307, 7.863], [9.253, 5.872, 6.806], [6.986, 1.628, 15.158], [7.108, 3.616, 9.488], [2.183, 1.842, 8.052], [8.112, 10.235, 7.714], [0.698, 2.908, 6.132], [4.866, 6.757, 10.241], [9.8, 2.844, 6.979], [7.525, 6.728, 10.124], [1.019, 2.195, 9.106], [5.594, 0.103, 7.245], [2.313, 5.625, 10.656], [1.311, 7.101, 14.839], [1.512, 9.627, 7.72], [6.227, 7.719, 10.277], [10.091, 1.973, 8.315], [9.07, 6.853, 9.666], [4.38, 4.238, 9.566], [7.318, 10.379, 5.259], [6.791, 0.984, 9.65], [3.969, 5.44, 10.576], [6.106, 0.392, 12.947], [7.854, 5.862, 5.974], [1.434, 7.113, 5.957], [10.077, 7.717, 12.968], [2.665, 8.402, 9.727], [1.994, 0.681, 5.691], [9.397, 4.352, 7.345], [10.009, 8.812, 11.74], [6.29, 0.227, 14.708], [0.858, 4.794, 10.476], [10.068, 5.698, 10.163], [3.667, 10.136, 11.458], [5.011, 2.874, 6.056], [5.503, 6.865, 5.756], [4.252, 7.87, 5.764], [7.224, 9.353, 14.378], [1.041, 9.52, 11.592], [8.855, 9.851, 12.104], [9.069, 6.907, 8.07], [4.816, 9.271, 5.048], [9.736, 8.188, 10.296], [2.845, 7.829, 12.492], [5.158, 3.536, 12.621], [2.5, 8.381, 8.112], [2.096, 2.129, 6.447], [8.59, 2.023, 6.249], [2.694, 8.857, 11.296], [5.71, 4.23, 5.475], [5.738, 3.947, 8.74], [10.527, 8.07, 14.521], [4.112, 2.367, 13.077], [7.222, 2.344, 10.495], [8.635, 2.382, 11.203], [1.685, 7.072, 7.576], [0.053, 6.23, 5.838], [9.991, 10.393, 5.965], [1.025, 9.971, 6.19], [6.324, 8.353, 11.743], [6.66, 10.376, 8.427], [6.28, 5.552, 6.262], [3.852, 8.416, 7.231], [5.303, 1.534, 5.174], [3.381, 3.003, 6.022], [5.571, 2.79, 7.601], [1.128, 8.597, 5.362], [1.221, 1.494, 10.508], [5.718, 0.02, 5.622], [2.946, 6.941, 5.271], [5.088, 7.623, 15.573], [7.865, 1.44, 17.114], [6.333, 9.922, 20.686], [4.551, 8.179, 18.302], [2.045, 8.099, 17.311], [6.331, 4.675, 20.688], [7.792, 6.136, 14.709], [8.084, 4.349, 22.499], [8.083, 9.6, 22.5], [4.581, 5.789, 20.981], [1.131, 10.461, 18.888], [2.682, 5.664, 16.658], [9.827, 4.121, 18.324], [9.832, 9.923, 20.683], [1.09, 1.906, 22.446], [8.082, 11.038, 20.973], [0.701, 6.7, 16.934], [1.935, 3.885, 16.272], [7.512, 4.228, 15.006], [9.835, 1.948, 20.492], [4.584, 1.906, 22.446], [2.83, 4.676, 20.688], [1.208, 1.793, 15.466], [9.489, 0.621, 16.076], [4.584, 11.036, 20.974], [9.537, 2.107, 18.095], [1.08, 4.346, 22.506], [2.118, 3.895, 14.276], [0.583, 9.595, 14.499], [6.332, 7.199, 20.497], [2.832, 8.452, 22.078], [6.242, 10.301, 16.613], [2.832, 3.2, 22.073], [4.458, 6.479, 17.166], [9.833, 3.202, 22.074], [2.801, 10.578, 16.926], [0.665, 1.175, 17.422], [1.078, 9.6, 22.5], [1.082, 5.787, 20.981], [7.123, 7.671, 15.626], [5.918, 2.371, 17.734], [2.835, 1.953, 20.486], [5.98, 5.228, 16.625], [2.867, 9.382, 18.591], [4.578, 4.347, 22.502], [6.343, 9.239, 18.584], [4.573, 1.103, 16.9], [9.836, 4.672, 20.687], [8.075, 1.91, 22.444], [0.056, 4.745, 16.447], [1.088, 7.159, 22.45], [1.081, 11.039, 20.973], [9.598, 7.789, 15.835], [2.837, 7.202, 20.494], [2.831, 9.927, 20.691], [9.832, 7.198, 20.496], [8.084, 7.158, 22.452], [8.031, 3.558, 16.911], [6.382, 4.269, 18.34], [6.331, 1.949, 20.488], [4.584, 9.596, 22.5], [6.333, 8.45, 22.078], [0.619, 5.755, 18.694], [8.139, 5.101, 18.884], [9.833, 8.455, 22.076], [4.765, 5.391, 18.838], [4.6, 10.658, 18.792], [6.33, 3.201, 22.071], [8.084, 5.788, 20.979], [4.583, 7.156, 22.456], [7.766, 10.691, 18.734], [7.211, 7.801, 17.576], [5.922, 4.078, 13.879], [2.046, 5.752, 13.107], [4.267, 0.569, 12.839], [3.608, 2.572, 15.929], [2.947, 8.915, 15.002], [-0.001, 0.764, 14.647], [10.464, 1.453, 13.024], [6.279, 8.925, 9.162], [9.689, 2.987, 12.46], [0.511, 4.095, 11.89], [2.742, 2.248, 14.332], [4.279, 4.826, 12.061], [4.61, 10.669, 14.767], [6.0, 2.732, 11.514], [7.208, 9.565, 12.537], [2.455, 0.739, 13.364], [1.264, 0.765, 12.041], [1.382, 2.944, 17.965], [8.917, 3.575, 13.868]]}, "run_times": ["melt and quench of 2 cells with the learned potential PET-MAD, 64 runs (163 atoms): 1,989 to 5,285 s each on 4 vCPUs (AMD EPYC, Intel Xeon).", "r²SCAN relaxation, 127 runs (163 atoms): 100 to 832 s each on 16 vCPUs (AMD EPYC, Intel Xeon).", "HSE06 single point, 4 runs (163 atoms): 403 to 799 s each on 16 vCPUs (AMD EPYC, Intel Xeon)."]}